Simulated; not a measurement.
{"formula": "Ba4TiSb4", "space_group": "P4_2/nmc", "property": "doping limits", "method": {"name": "r²SCAN+rVV10 supercells of the charged native defects, at one k-point, corrected for their size, and set against HSE06's band edges", "program": "VASP 6.6.1, with our DFT code for the band edges and the permittivity, and pydefect 0.10.1 for the correction", "known_error": "Where two crystals' limits differed by 0.75 eV or more, the one with the lower value had reached the higher measured carrier density in 26 of 26 p-type pairs, mostly against three oxides, and 36 of 47 n-type ones, and in wide gaps the limits can be too hopeful by 0.7 eV or more."}, "notes": ["The limits are from vacancies of Ba, Ti and Sb; interstitial Ba, Ti and Sb; the antisites Sb on Ba, Sb on Ti, Ba on Sb, Ti on Sb and Ti on Ba. Net charges are in brackets, with any spin. With its electrons paired, each is taken at its usual charges, or, if it has none, at growing charges of both signs, up to one that is too great for it, and beyond 4 only as far as its ions' full charges lead. Unpaired electrons are tried where one of those states has a level for them. A listed state needn't be the defect's stable one anywhere in the gap, and at a high charge may include carriers that the host traps beside it. The supercell has 54 atoms, and its images lie 10.0 Å apart. There, at one mean-value k-point, away from Γ, VASP relaxed 117 defect structures with PBEsol, and then, with r²SCAN+rVV10, each defect's best at each charge that it held. A relaxation stops, often at its first step in the second functional, once it is predicted to gain under 4 meV more in the first or 8 meV in the second, and that gain is counted. One that runs out of steps may have up to 50 meV left. The size correction (after Kumagai and Oba) uses a static permittivity of 16.5 to 17.0 by axis.", "A limit is the Fermi level at which the first of these native defects costs nothing, and says nothing of whether a dopant dissolves or is shallow.", "The remaining notes are on the crystal's structure and ground state.", "Without spin–orbit coupling, a narrow gap in r²SCAN+rVV10 of a compound of Sb, Te, Hg or Tl can be too wide as well as too narrow.", "With spin–orbit coupling a gap in r²SCAN+rVV10 is usually too narrow, so it needn't be nearer the real one than the gap without."], "caution": "Some of these results are doubtful; see the notes after them.", "values": {"host_band_gap_eV": 1.09, "p_type_limit_above_valence_band_eV": null, "n_type_limit_below_conduction_band_eV": -0.04, "growth_for_these_limits": "the only one that competing phases leave"}, "structure": {"origin_choice": 2, "cell": {"a": 9.975, "c": 7.267}, "sites": [["Ba", "8g", 0.25, 0.0228, 0.5653], ["Ti", "2a", 0.75, 0.25, 0.75], ["Sb", "8g", 0.25, 0.5249, 0.0484]], "relaxed_in": "r²SCAN+rVV10", "starting_structure": "a calculated one from the Alexandria database"}, "ground_state": {"method": "r²SCAN+rVV10", "program": "our DFT code", "energy_above_hull_meV_per_atom": 17, "magnetic_order": "none"}, "notes_on_the_results": {"notes": ["Aligned by the mean electrostatic potential, HSE06's valence-band top lies 0.16 eV below r²SCAN+rVV10's, and its conduction-band bottom 0.13 eV above r²SCAN+rVV10's, whose gap is 0.79 eV with the supercell's settings. These values leave out spin–orbit coupling, which narrows the ground state's gap by 0.15 eV. The chemical potentials are bounded by the crystal's competing phases, calculated in our DFT code with r²SCAN+rVV10 at 0 K. Any lower form of its own formula is ignored. These energies put the crystal 17 meV per atom above its competing phases of other formulas, which is within the functional's error, so it is taken as level with them, which narrows the chemical potentials' range or fixes them.", "p-type limit: not settled, since the whole cell rearranged around Ti on Sb (7+), which might pin first. The structures that did settle put it at −0.12 eV or more, counted from the valence-band top into the gap. Only with the Fermi level at that value would interstitial Ti (3+, spin 1/2) cost nothing. This is with chemical potentials, counted from the elements at 0 K, of −1.97 eV for Ba, −0.66 eV for Ti and −0.50 eV for Sb, in equilibrium with solid Ba₅Sb₄ from the Materials Project, solid Ti₁₀Sb₇ (structure by analogy) and solid TiSb from the Materials Project. The limit depends on how stable solid Ti₁₀Sb₇ really is, for which only a predicted structure was used.", "In that growth, with the Fermi level at the valence-band top, the formation energies, in the order in which the donors would pin it, are 0.35 eV for interstitial Ti (3+, spin 1/2), 0.74 eV for interstitial Ti (4+), 0.37 eV for interstitial Ti (2+, spin 1), 0.90 eV for interstitial Sb (3+), 0.96 eV for interstitial Sb (2+, spin 1/2), 2.75 eV for Ti on Sb (5+, spin 1), 2.58 eV for Ti on Sb (4+, spin 1/2), 2.06 eV for the Sb vacancy (3+), 1.44 eV for Ti on Ba (2+), 1.58 eV for the Sb vacancy (2+, spin 1/2), 0.82 eV for Sb on Ti (+), 3.59 eV for Ba on Sb (4+, spin 1/2), 1.84 eV for interstitial Ba (2+), 1.04 eV for interstitial Sb (+), 1.13 eV for interstitial Ti (+, spin 1/2), 3.54 eV for Ba on Sb (3+, spin 1), 1.31 eV for Sb on Ba (+), 1.53 eV for Ti on Ba (+, spin 1/2), 4.83 eV for Ti on Sb (3+), 3.87 eV for Ba on Sb (2+, spin 1/2), 2.09 eV for the Sb vacancy (+), 4.23 eV for Ti on Sb (2+, spin 3/2), 2.31 eV for interstitial Ba (+, spin 1/2), 4.53 eV for Ba on Sb (+, spin 1) and 4.58 eV for Ti on Sb (+, spin 2). Where a defect costs more at a greater charge, by these energies it never takes that charge with the Fermi level in the gap. Interstitial Ti (3+, spin 1/2) has 4 Sb at 2.73 to 2.79 Å.", "n-type limit: −0.04 eV, counted from the conduction-band bottom into the gap, and so inside the band. Only with the Fermi level there would the Ti vacancy (4−) cost nothing. By HSE06's edges that is too near the edge to tell whether n-type doping is hindered. This is in the same growth. The limit depends on how stable solid Ti₁₀Sb₇ really is, for which only a predicted structure was used.", "In that growth, with the Fermi level at the conduction-band bottom, the formation energies, in the order in which the acceptors would pin it, are 0.17 eV for the Ti vacancy (4−), 0.46 eV for the Ti vacancy (3−, spin 1/2), 1.36 eV for Sb on Ba (3−), 1.02 eV for the Ba vacancy (2−), 1.32 eV for Sb on Ba (2−, spin 1/2), 0.80 eV for Sb on Ti (−), 2.68 eV for interstitial Sb (3−), 1.29 eV for interstitial Sb (−), 1.62 eV for Sb on Ba (−), 1.77 eV for the Ba vacancy (−, spin 1/2), 5.54 eV for Ti on Sb (−) and 6.21 eV for Ba on Sb (−). Where a defect costs more at a greater charge, by these energies it never takes that charge with the Fermi level in the gap. Around the Ti vacancy (4−), its 4 nearest Sb (at first 2.68 Å away) move about 0.3 Å outwards.", "Sb on Ba (3+), Sb on Ba (2+), Sb on Ti (3+), Sb on Ti (2+) and Ba on Sb (5+) are left out, since each doesn't hold that charge here, and takes electrons from the valence band or from distant atoms. The Sb vacancy (3−), the Sb vacancy (−), the Sb vacancy (2−), interstitial Sb (2−), Sb on Ba (5−), Sb on Ba (4−), Sb on Ti (3−), Sb on Ti (2−), Ba on Sb (3−), Ba on Sb (2−), Ti on Sb (3−) and Ti on Sb (2−) are left out, since each doesn't hold that charge here, and gives electrons to the conduction band or to distant atoms. Whether a defect holds a charge was tested only in PBEsol or r²SCAN, so a state that is left out might be held with the Fermi level between r²SCAN's band edge and HSE06's. The n-type limit lies beyond r²SCAN's own band edge, so such a state could pin the Fermi level sooner. A hole or an electron in a wide orbital that is made of a band's own states is taken to move with that band's edge from r²SCAN to HSE06. The formation energies above include that change, which is 0.26 eV for interstitial Sb (3−) and 0.26 eV for Ba on Sb (−).", "The remaining notes are on the crystal's structure and ground state.", "Another structure of this formula, one built by analogy with a form of Ba₄TiAs₄, in space group P-43n, lies 17 meV per atom below the crystal."]}, "run_times": {"this_property": ["Our DFT code, r²SCAN single point, 2 runs (18 atoms): 16 s (16 k-points) and 27 s (54 k-points) on 4 vCPUs (AMD EPYC).", "Our DFT code, r²SCAN single point with band energies, 3 runs (18 atoms, 54 k-points): from 12 s (bands at 9 k-points) to 19 s (bands at 38 k-points) on 16 vCPUs (AMD EPYC), summing to 43 s.", "Our DFT code, HSE06 single point with band energies (18 atoms, 36 k-points, bands at 5 k-points): 5.9 min on 32 vCPUs (Intel Xeon).", "Our DFT code, r²SCAN single point with band energies (18 atoms, 36 k-points, bands at 4 k-points): 32 s on 4 vCPUs (Intel Xeon).", "Our DFT code, r²SCAN DFPT Γ-point phonons, permittivity and Born charges with their ground state (18 atoms, 54 k-points, further k-points of its own for the field's response): 1.8 min on 16 vCPUs (AMD EPYC).", "pydefect, finite-size charge corrections, 169 runs: 1 to 4 s each on 4 vCPUs, summing to 6.3 min.", "Its runs, timed or not, include those on the perfect crystal, and any on an element, but not those behind its hull of competing phases."]}}